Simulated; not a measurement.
{"formula": "HoIrGe", "space_group": "Pnma", "property": "Bader charges", "method": {"name": "r²SCAN, with Bader's analysis of the density", "program": "our DFT code", "known_error": "In our tests on ten compounds of lanthanides with 4f in the core, our DFT code's charge on the lanthanide was 0.03 to 0.08 e higher than VASP's, and no other element's differed by more."}, "notes": ["A Bader charge is not an oxidation state: in a salt it's usually smaller, and in an alloy it also counts how the atoms share the space.", "Our own script averages the atoms' charges, and gives any maximum of the density on a bond between two like atoms of a non-metal or metalloid to those atoms.", "Electrons between the atoms, as in an electride, count as an atom's unless the density has a maximum there.", "The values leave out spin–orbit coupling.", "The remaining notes are on the crystal's structure and ground state.", "Ho is calculated as trivalent, with its 4f electrons held in the core, so their moment and levels are left out. Its PAW file is pslibrary's, regenerated with an added f projector that was set by agreement with VASP.", "The ground state's values with spin–orbit coupling are our DFT code's without it, plus the changes that VASP finds in r²SCAN, since our DFT code can't add it with our PAW files that hold 4f electrons in the core."], "structure": {"cell": {"a": 6.823, "b": 4.273, "c": 7.558}, "sites": [["Ho", "4c", 0.0048, 0.25, 0.1922], ["Ir", "4c", 0.1601, 0.25, 0.5647], ["Ge", "4c", 0.2918, 0.25, 0.8892]], "relaxed_in": "r²SCAN", "starting_structure": "a calculated one from the Materials Project"}, "values": {"mean_charges_e": {"Ho": 1.62, "Ir": -1.41, "Ge": -0.21}, "mean_basin_volumes_Å3": {"Ho": 15.2, "Ir": 23.3, "Ge": 16.6}}, "ground_state": {"method": "r²SCAN", "program": "our DFT code", "energy_above_hull_meV_per_atom": 0, "magnetic_order_without_4f_moments": "none"}, "run_times": {"this_property": ["Our DFT code, r²SCAN single point with Bader charges (12 atoms, 400 k-points): 71 s on 4 vCPUs (AMD EPYC)."]}}